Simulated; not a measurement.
{"formula": "MgAlCrO4", "space_group": "Imma", "property": "Bader charges", "method": {"name": "r²SCAN+U (U = 1 eV on Cr), with Bader's analysis of the density", "program": "our DFT code", "known_error": "In our tests on over 100 crystals, our DFT code's and VASP's mean charges of an element differed by 0.01 e in the median, and by about 0.3 e at most, in perchlorates, where our DFT code's match a calculation with all the electrons."}, "notes": ["Sites are numbered by element in the order of the structure's list, and are given only where an element's atoms differ by 0.05 e or more.", "A Bader charge is not an oxidation state: in a salt it's usually smaller, and in an alloy it also counts how the atoms share the space.", "Our own script averages the atoms' charges, and gives any maximum of the density on a bond between two like atoms of a non-metal or metalloid to those atoms.", "The remaining notes are on the crystal's structure and ground state.", "In our tests on oxides, the gap in r²SCAN with a U missed measured ones by 0.5 eV on average, and was about as often too wide as too narrow.", "r²SCAN+U can choose the wrong magnetic order, or give one to a crystal that really has none."], "values": {"mean_charges_e": {"Mg": 1.75, "Al": 2.58, "Cr": 1.85, "O": -1.54}, "charges_of_unlike_sites_e": {"O1": -1.6, "O2": -1.48}, "mean_basin_volumes_Å3": {"Mg": 5.1, "Al": 3.2, "Cr": 7.6, "O": 13.4}}, "structure": {"cell": {"a": 5.765, "b": 5.825, "c": 8.265}, "sites": [["Mg", "4e", 0, 0.25, 0.6254], ["Al", "4c", 0.25, 0.25, 0.25], ["Cr", "4a", 0, 0, 0], ["O", "8h", 0, 0.0296, 0.2412], ["O", "8i", 0.2331, 0.25, 0.0198]], "relaxed_in": "r²SCAN+U (U = 1 eV on Cr)", "starting_structure": "a calculated one, made by putting other elements into a structure from the Materials Project or the Crystallography Open Database and relaxing it with the learned potential PET-OMat"}, "ground_state": {"method": "r²SCAN+U", "program": "our DFT code", "energy_above_hull_meV_per_atom": 2, "magnetic_order": "antiferromagnetic"}, "run_times": {"this_property": ["Our DFT code, r²SCAN+U single point with Bader charges (28 atoms, 150 k-points, spin-polarised): 31 s on 16 vCPUs (AMD EPYC)."]}}